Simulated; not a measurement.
{"fragment": "CH2CH2OH", "formula": "C2H5O", "face": "Rh(111)", "about": "Part of a network of reactions for the thermal atomic layer deposition of Rh on itself. The slab was cut from the crystal at rev-vdW-DF2's lattice (a = 3.811 Å), and is 6.6 Å thick, with its lowest 50% of atoms held. In rev-vdW-DF2's tests of this slab with Cl, CO and an adatom, a finer k-mesh than the energies' moved an energy of adsorption by up to 0.01 eV (0.6%), a wider cell (where the site was the same) by 0.04 eV (2.1%), and more held layers by 0.06 eV (3.0%), where the percentages are of those energies' mean size. The clean slab has no moment in rev-vdW-DF2, but r²SCAN+rVV10 has a magnetic state that is 3 meV an atom lower, which isn't used.", "method": "Plane-wave PAW DFT. rev-vdW-DF2 made the structures and vibrations, from starts that learned potentials proposed, and r²SCAN+rVV10, optB88-vdW and RPBE are single points on those structures. optB88-vdW is close kin to rev-vdW-DF2, so their agreement shows little, and RPBE has no dispersion, so it binds large fragments too weakly. A star marks what is adsorbed. Each fragment is alone in its cell on a clean face, where a film that grows is crowded and rough. Energies are electronic, with no zero-point energy unless they say so. The slab is Rh64, with its lowest 32 atoms held, in a cell of 1.01 nm² by 25 Å, with a dipole correction. Its k-mesh is 2×2 shifted for structures and 3×3 shifted for energies, which are extrapolated from a Gaussian smearing of 0.2 eV. Each energy had a search for lower electronic states. rev-vdW-DF2's also tested for a magnet, and the other methods have spin only where it found one. Free molecules and solids were relaxed in rev-vdW-DF2 too, in cells and meshes of their own, and each method has one cutoff for them and the slab. Atoms count as bonded within 1.22 times the sum of their covalent radii plus 0.1 Å, and hollows of different stacking aren't told apart. Wavenumbers are with the slab held still, so by the reduced mass the stretch of a bond to one of its atoms is too low, by up to about half where that atom is much the lighter.", "search": "The learned potential PET-MAD relaxed 112 starts, which were made by docking it at random sites. It then tried 64 changes to the lowest. Another learned potential relaxed 144 more starts. DFT relaxed 3 of the proposed structures.", "known_errors": ["Against 9 binding energies of H, O and small molecules on Ru, Rh and Ir, derived from measurements, the mean absolute error was 0.33 eV (29% of the mean size) in rev-vdW-DF2, 0.49 (43%) in r²SCAN+rVV10, 0.33 (29%) in optB88-vdW and 0.29 (25%) in RPBE. In rev-vdW-DF2, all of them were too strong. RPBE's error is mostly that of NH₃ and two alkanes, which it binds too weakly or not at all. In rev-vdW-DF2, 7 differences between them of over 0.2 eV (0.61 on average) were 25% off, and 100% had the right sign. So rev-vdW-DF2 missed our pass mark (0.2 eV and 25%, with differences under 50% off and 85% right in sign). Trends between faces are barely tested. No measured case had a halogen, a precursor or a large ligand, or was on Mo or a compound.", "A random 75 early fragments were searched again, about three times as hard and from another seed. In rev-vdW-DF2 that found a state over 0.1 eV lower (3% of a mean formation energy) in 6 of them, by at most 0.8 eV. The larger ones among them had had about 50 to 65 starts on PET-MAD, where later ones have 112."], "first_starts_that_became_something_else_on_PET-MAD": {"C2H4* + OH*": 4, "CH2CHOH* + H*": 1}, "formation_energy_eV": {"reaction": "2 CH4(g) + H2O(g) → CH2CH2OH* + 2.5 H2(g)", "rev-vdW-DF2": 1.39, "r²SCAN+rVV10": 1.38, "optB88-vdW": 1.34, "RPBE": 2.63, "range": "1.29 eV, 77% of their mean size (0.05 eV without RPBE)", "signs": "agree"}, "in_rev-vdW-DF2": {"bonded": "C to 1 Rh; O to 1 Rh", "bonds_to_the_slab_Å": {"C1–Rh(s)": [2.1], "O7–Rh(s)": [2.21]}, "own_bonds_Å": {"C1–H2": 1.1, "C1–H3": 1.1, "C1–C4": 1.5, "C4–H5": 1.11, "C4–H6": 1.11, "C4–O7": 1.46, "O7–H8": 0.98}, "bader_charge_e": -0.09, "bader_charges_e": {"C1": -0.11, "H2": 0.01, "H3": 0.02, "C4": 0.42, "H5": 0.02, "H6": 0.01, "O7": -1.02, "H8": 0.56}, "work_function_eV": {"clean": 5.43, "with_it": 4.62}, "d_band_centre_of_the_bonded_atoms_when_clean_eV": -1.77, "largest_move_of_a_slab_atom_Å": 0.12, "wavenumbers_cm-1": "75 95 117 231 264 391 446 519 656 841 898 1003 1040 1098 1189 1224 1351 1378 1424 2816 2899 2932 2983 3581", "poses_and_their_eV_above_it_on_the_structures_mesh": [["C to 1 Rh; O to 1 Rh", 0.0], ["C to 1 Rh", 0.44]], "structure_Å": "C1 0.00 0.00 2.21; H2 0.92 -0.50 2.54; H3 0.01 1.04 2.57; C4 -1.21 -0.70 2.76; H5 -1.18 -0.77 3.86; H6 -2.15 -0.18 2.46; O7 -1.25 -2.07 2.25; H8 -2.08 -2.50 2.54; Rh(s) 0.08 0.12 0.12; Rh(s) -1.27 -2.22 0.05"}, "run_times": ["a search for a fragment's poses with the learned potential PET-MAD (72 atoms): 469 s on 16 vCPUs (AMD EPYC).", "relaxations with a learned potential, and not DFT (72 atoms): 28 s on one shared H100.", "rev-vdW-DF2 relaxation of a slab, 4 runs (64 to 72 atoms): 27 to 226 s each on 16 vCPUs (AMD EPYC).", "rev-vdW-DF2 single point on a slab, with a search for lower electronic states, 3 runs (64 to 72 atoms): 18 to 438 s each on 16 vCPUs (AMD EPYC).", "r²SCAN+rVV10 single point on a slab, with a search for lower electronic states, 2 runs (64 to 72 atoms): 101 to 252 s each on 16 vCPUs (AMD EPYC).", "optB88-vdW single point on a slab, with a search for lower electronic states, 2 runs (64 to 72 atoms): 40 to 87 s each on 16 vCPUs (AMD EPYC).", "RPBE single point on a slab, with a search for lower electronic states, 2 runs (64 to 72 atoms): 29 to 60 s each on 16 vCPUs (AMD EPYC).", "rev-vdW-DF2 force constants of an adsorbate by finite differences in the DFT code, 2 runs (72 atoms): 459 to 499 s each on 16 vCPUs (AMD EPYC)."]}